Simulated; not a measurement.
{"formula": "MgAl2O4", "space_group": "Fd-3m", "property": "sound speeds, the Debye temperature, and rough estimates of the thermal conductivity", "method": {"name": "Christoffel's equation for sound, starting from the crystal as relaxed in revTPSS", "program": "VASP 6.6.1", "run_in": "revTPSS", "by_quantity": ["Debye temperature, longitudinal speed of sound, transverse speed of sound: revTPSS, from the elastic constants"], "in_general": "The elastic constants, from strained cells in the ground state's own method, give the speeds and the Debye temperature. Cahill's model gives the conductivity of a glass, and Slack's formula a rough one for the crystal, with no scattering calculated and the anharmonicity guessed from Poisson's ratio. In our test on 51 measured crystals, with r²SCAN's elastic constants, Slack's was typically off by a factor of 2.6, either way. The ground state's own program gives the stresses. Our own scripts fit the elastic constants to them, and apply the published formulas."}, "structure": {"origin_choice": 2, "cell": {"a": 8.124}, "sites": [["Mg", "8a", 0.125, 0.125, 0.125], ["Al", "16d", 0.5, 0.5, 0.5], ["O", "32e", 0.2635, 0.2635, 0.2635]], "relaxed_in": "revTPSS", "starting_structure": "a measured one from the Crystallography Open Database"}, "values": {"longitudinal_sound_speed_of_a_polycrystal_in_km/s": 9.55, "shear_sound_speed_of_a_polycrystal_in_km/s": 5.29, "Debye_mean_of_the_sound_speeds_in_km/s": 5.8, "highest_sound_speed_in_any_direction_in_km/s": 10.4, "lowest_sound_speed_in_any_direction_in_km/s": 4.0, "acoustic_impedance_of_a_polycrystal_in_MRayl": 33.6, "Debye_temperature_from_the_elastic_constants_in_K": 813, "least_lattice_thermal_conductivity_at_300_K_by_Cahill's_model_in_W/(m_K)": 1.63, "lattice_thermal_conductivity_at_300_K_by_Slack's_formula_in_W/(m_K)": 15.4}, "notes_on_the_results": {"notes": ["Sound, from the elastic constants by VASP's revTPSS: in a polycrystal 9.55 km/s lengthwise and 5.29 in shear, from a bulk modulus of 190 GPa, a shear modulus of 98.6 GPa and a density of 3.52 g/cm³. Its acoustic impedance is 33.6 MRayl.", "The three waves' speeds in km/s are 8.67, 6.38 and 6.38 along a. Over all directions they range from 4.00 to 10.40.", "Debye temperature: 813 K, from a mean speed of 5.80 km/s, which is over the single crystal's directions and weights the slowest waves most.", "Cahill's model gives 1.63 W/(m K) at 300 K for the conductivity that its lattice would have as a glass, which is roughly the least that it could have.", "Slack's formula gives 15 W/(m K) at 300 K, for 14 atoms in the primitive cell and a Grüneisen parameter of 1.65, which is only guessed from Poisson's ratio, 0.28. No scattering of phonons was calculated."]}, "run_times": {"this_calculation": ["The learned potential PET-OMat, finite-difference Hessian to precondition DFT's relaxation, 3 runs (14 atoms): 13 to 21 s each on 4 vCPUs (AMD EPYC), summing to 53 s.", "VASP, revTPSS relaxation in a fixed cell for the elastic constants, 2 runs (14 atoms, 5×5×5 k-mesh, 3 steps): 95 s to 2.2 min each on 16 vCPUs (AMD EPYC).", "VASP, revTPSS relaxation in a fixed cell for the elastic constants (14 atoms, 5×5×5 k-mesh, 2 steps): 2.1 min on 4 vCPUs (AMD EPYC).", "Together these used 72 vCPU-minutes."]}}